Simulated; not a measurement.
{"formula": "Bi2I4O13", "space_group": "P2_12_12_1", "property": "relaxed structure and ground state", "method": {"name": "LAK", "program": "VASP 6.6.1", "in_general": "The crystal is relaxed with density functional theory in VASP, a plane-wave PAW code, using LAK, a meta-GGA functional, with spin. DFT starts from a learned potential's guess (PET-MAD or PET-OMat) where that lies near the starting structure, and from the starting structure too where the guess goes far. A few collinear magnetic orders are tried wherever a moment survives, and the relaxation keeps the starting symmetry unless such an order lowers it. All this is at 0 K, for perfectly ordered crystals, without zero-point energy, spin–orbit coupling, a Hubbard U or long-range dispersion forces. VASP gives the energies, forces and stresses, and our own optimiser moves the atoms and the cell, with the stress corrected for the finite cutoff.", "caveats": ["Spin–orbit coupling, which is left out, may narrow this gap. In our tests on 266 insulators with bismuth, pooled over methods from PBE and r²SCAN to hybrids and G₀W₀, it took 0.45 eV off the gap in the median, and up to 1.7."]}, "structure": {"cell": {"a": 5.823, "b": 12.545, "c": 17.112}, "sites": [["Bi", "4a", 0.2128, 0.1562, 0.1744], ["Bi", "4a", 0.2267, 0.5142, 0.2026], ["I", "4a", 0.0586, 0.1411, 0.9695], ["I", "4a", 0.1169, 0.5455, 0.9262], ["I", "4a", 0.1831, 0.8291, 0.2365], ["I", "4a", 0.2358, 0.8336, 0.9107], ["O", "4a", 0.0336, 0.069, 0.3976], ["O", "4a", 0.0408, 0.51, 0.5582], ["O", "4a", 0.0371, 0.6334, 0.4269], ["O", "4a", 0.066, 0.1607, 0.5597], ["O", "4a", 0.0825, 0.5325, 0.8202], ["O", "4a", 0.0851, 0.9405, 0.5517], ["O", "4a", 0.0821, 0.3309, 0.2022], ["O", "4a", 0.0895, 0.8456, 0.8161], ["O", "4a", 0.1015, 0.2867, 0.3919], ["O", "4a", 0.0951, 0.9818, 0.2253], ["O", "4a", 0.1051, 0.1556, 0.8123], ["O", "4a", 0.1284, 0.6674, 0.2621], ["O", "4a", 0.1907, 0.7162, 0.5608]], "relaxed_in": "LAK", "starting_structure": "a measured one from the Crystallography Open Database", "before_relaxation": {"space_group": "P2_12_12_1", "cell": {"a": 5.683, "b": 12.394, "c": 16.849}, "sites": [["Bi", "4a", 0.216, 0.1559, 0.175], ["Bi", "4a", 0.2277, 0.5123, 0.2027], ["I", "4a", 0.0604, 0.1405, 0.97], ["I", "4a", 0.1202, 0.547, 0.9276], ["I", "4a", 0.1887, 0.8279, 0.2353], ["I", "4a", 0.236, 0.8325, 0.9115], ["O", "4a", 0.0286, 0.0683, 0.3987], ["O", "4a", 0.0369, 0.5066, 0.5579], ["O", "4a", 0.0416, 0.632, 0.4238], ["O", "4a", 0.0634, 0.1642, 0.5576], ["O", "4a", 0.0818, 0.537, 0.8196], ["O", "4a", 0.0861, 0.9418, 0.5498], ["O", "4a", 0.0867, 0.3312, 0.2025], ["O", "4a", 0.0867, 0.8439, 0.8164], ["O", "4a", 0.0963, 0.2881, 0.3918], ["O", "4a", 0.0968, 0.9816, 0.2249], ["O", "4a", 0.1012, 0.1552, 0.8149], ["O", "4a", 0.1296, 0.6646, 0.2623], ["O", "4a", 0.1964, 0.7158, 0.5593]]}}, "values": {"volume_Å3_per_atom": 16.45, "density_g_per_cm3": 6.02, "formation_energy_eV_per_atom": -0.693, "band_gap_eV": 3.89, "least_direct_gap_eV": 3.89, "magnetic_order": "none"}, "measured": ["Measured at 163 K: a = 5.683 Å, b = 12.394 Å and c = 16.849 Å (Cao et al., Inorganic Chemistry, 2011; COD 4327180). The relaxed volume is 5.3% larger. In the measured cell, the relaxed fractional coordinates put every atom within 0.07 Å of its measured place."], "notes_on_the_results": {"notes": ["Relaxed Bi₂I₄O₁₃: space group P2_12_12_1, 76 atoms in the primitive cell, 16.45 Å³ per atom, 6.02 g/cm³", "Neighbours: Bi1 has 7 O at 2.27 to 2.69 Å [2 more O at 3.20 to 3.29 Å]. Bi2 has 7 O (5 at 2.25 to 2.45 and 2 at 2.77 to 2.83 Å) [1 more O at 3.08 Å]. I1, I2 and I4 have 3 O at 1.81 to 1.86 Å [IO₃ trigonal pyramid]. I3 has 4 O at 1.80 to 2.10 Å. O1, O3 and O5 have 1 I at 1.83 to 1.86 Å and 1 Bi at 2.28 to 2.39 Å (I–O–Bi 122 to 144°). O2, O6 and O13 have 1 I at 1.81 Å and 1 Bi at 2.58 to 2.83 Å (I–O–Bi 117 to 136°). O4, O9 and O11 have 1 I at 1.80 to 1.81 Å. O7 and O10 have 1 I at 1.87 to 1.99 Å and 2 Bi at 2.28 to 2.45 Å. O8 has 1 I at 1.83 Å and 2 Bi at 2.68 and 2.77 Å. O12 has 1 I at 2.10 Å and 2 Bi at 2.25 and 2.27 Å. The shortest Bi–Bi distance is 3.76 Å.", "Formation energy: −0.693 eV per atom, from rhombohedral Bi (space group R-3m), solid I₂ (space group Cmce) and O₂ molecules.", "Magnetism: no moments survive from a start with parallel spins.", "Band gap (LAK): 3.89 eV, direct, at Γ. Spin–orbit coupling, which is left out, may narrow this gap. In our tests on 266 insulators with bismuth, pooled over methods from PBE and r²SCAN to hybrids and G₀W₀, it took 0.45 eV off the gap in the median, and up to 1.7."]}, "run_times": {"this_calculation": ["The learned potential PET-MAD, first guess at the structure, which DFT may not use (76 atoms): 23 s on 4 vCPUs (AMD EPYC).", "VASP, LAK single point, 2 runs (76 atoms): 36 min (16 k-points) and 43 min (6 k-points, spin-polarised, light settings) on 16 vCPUs (AMD EPYC).", "The learned potential PET-OMat, finite-difference Hessian to precondition DFT's relaxation (76 atoms): 50 s on 4 vCPUs (Intel Xeon).", "VASP, LAK relaxation (76 atoms, 6 k-points, 10 steps): 2.2 h on 16 vCPUs (AMD EPYC).", "VASP, LAK single point with band energies (76 atoms, 8 k-points, bands at 36 k-points): 1.9 h on 16 vCPUs (AMD EPYC).", "Together these used 87 vCPU-hours."]}}